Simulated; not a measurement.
{"formula": "ZnS", "space_group": "P6_3mc", "property": "point defect", "of": {"defect": "Cu on Zn's site", "site": ["Zn", "2b", "1/3", "2/3", 0.4001]}, "method": {"name": "HSE06 supercell at one k-point, with the atoms held where r²SCAN left them after a search in PBEsol, and corrected for its size", "program": "VASP 6.6.1, with our DFT code for the band gap and the permittivities, and pydefect 0.10.1 for the correction", "known_error": "Only two deep acceptors' levels were checked, which were 0.06 and 0.13 eV deeper than measured."}, "notes": ["Where Cu has a partly filled d or f shell, its levels are less sure, since its structures and spins come from semilocal functionals, and a hybrid too can misplace such a shell.", "Only the nearest neighbours are listed, so longer bonds may be left out.", "The remaining notes are on the crystal's structure and ground state.", "The gap in r²SCAN is typically 20 to 30% too narrow, by our tests."], "caution": "Some of these results are doubtful; see the notes after them.", "values": {"host_band_gap_eV": 3.38, "stable_charges": [0, -1], "transition_levels": [{"charges": "0/-1", "above_valence_band_eV": 1.09, "below_conduction_band_eV": 2.3}]}, "measured": ["Measured on ZnS (phase not stated): defect level above the valence band 1.25 eV (for Cu, acceptor).", "Measured on ZnS (phase not stated): defect level above the valence band 1250 meV (for Cu, acceptor).", "Measured on ZnS (phase not stated): defect level above the valence band 1.2 eV (for Cu, acceptor, approximate)."], "structure": {"cell": {"a": 3.811, "c": 31.137}, "sites": [["Zn", "2a", 0, 0, 0], ["Zn", "2a", 0, 0, 0.2002], ["Zn", "2b", "1/3", "2/3", 0.1001], ["Zn", "2b", "1/3", "2/3", 0.4001], ["Zn", "2b", "1/3", "2/3", 0.8001], ["S", "2a", 0, 0, 0.0749], ["S", "2a", 0, 0, 0.2751], ["S", "2b", "1/3", "2/3", 0.1752], ["S", "2b", "1/3", "2/3", 0.475], ["S", "2b", "1/3", "2/3", 0.8751]], "relaxed_in": "r²SCAN", "starting_structure": "a measured one from the Crystallography Open Database"}, "ground_state": {"method": "r²SCAN", "program": "our DFT code", "energy_above_hull_meV_per_atom": 0, "magnetic_order": "none"}, "notes_on_the_results": {"notes": ["Charges from +1 to −3 were calculated, in a supercell of 180 atoms whose images lie 11.4 Å apart. There, at one mean-value k-point, away from Γ, VASP relaxed 18 defect structures with PBEsol, and then, with r²SCAN, the best at each charge that the defect held. A relaxation stops, often at its first step in the second functional, once it is predicted to gain under 4 meV more in the first or 8 meV in the second, and that gain is counted. One that runs out of steps may have up to 50 meV left. The size correction (after Kumagai and Oba) uses a static permittivity of 8.5 to 8.6 by axis. Of three sites it is on the one that is lowest at a charge of −1, by 0.00 and 0.03 eV in PBEsol. Its other charges were started only there, and on another site its levels may differ. Of the five sites that Zn has, only three were calculated.", "VASP then ran HSE06 on three of the defect's structures and on the perfect cell, with the atoms held. Those are the states that were stable in r²SCAN or might become so, with any other spin that lay lowest in PBEsol but that neither of the two could hold, and the hybrid hasn't tested any other charge. The valence-band top is the perfect cell's highest level, moved by r²SCAN's step from its k-point to the true top, and the gap of 3.4 eV is HSE06's by our DFT code.", "As the Fermi level rises through the gap, the defect's charge goes from 0 to −1. (0/−1) lies 1.09 eV above the valence-band top and 2.30 eV below the conduction-band bottom. No positive state was found to be stable in the gap (though the crossing (+1/0) lies only 0.05 eV inside the valence band).", "Counting from the valence-band top, the study from r²SCAN's energies, in the same gap, has (0/−1) at 1.20 eV.", "At a charge of −1, it has 4 S at 2.30 Å, where Zn had 4 S at 2.33 Å. At a charge of 0, with one unpaired electron and 60% of the atoms' spin on one Cu, it has 4 S at 2.30 Å, where Zn had 4 S at 2.33 Å.", "HSE06 often makes so wide a gap too narrow, by a few tenths of an eV or, in the widest, by over 2 eV, so levels may lie further from one edge or both than is given, and one just inside the true gap may be missed.", "Another form of this crystal is 1 meV per atom lower, so this one may be unstable to a distortion that this supercell can't hold."]}, "run_times": {"this_property": ["Our DFT code, r²SCAN single point (20 atoms, 36 k-points): 9 s on 4 vCPUs (AMD EPYC).", "Our DFT code, HSE06 single point (20 atoms, 36 k-points): 36 s on 16 vCPUs (AMD EPYC).", "Our DFT code, r²SCAN single point with band energies (20 atoms, 64 k-points, bands at 4 k-points): 15 s on 4 vCPUs (AMD EPYC).", "Our DFT code, r²SCAN DFPT Γ-point phonons, permittivity and Born charges with their ground state (20 atoms, 49 k-points, further k-points of its own for the field's response): 92 s on 16 vCPUs (AMD EPYC).", "pydefect, finite-size charge corrections, 20 runs: 2 to 5 s each on 4 vCPUs, summing to 65 s.", "Its runs, timed or not, include those on the perfect crystal, and the semilocal search for the defect's structures."]}}